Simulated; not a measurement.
{"formula": "Y6Mg5Bi", "space_group": "Immm", "property": "surface energy and work function", "of": {"face": "(0 1 1)", "terminations": ["Bi, with Y at 0.57 Å beneath it as cut", "Y, with Mg at 0.61 Å, Y at 1.15 Å, Mg at 1.71 Å, Y at 2.29 Å and Mg at 2.84 Å beneath it as cut"]}, "method": {"name": "r²SCAN on a slab", "program": "dft", "known_error": "In our r²SCAN tests, work functions were 0.2 eV too low on average and up to 0.7 (37 faces of 16 crystals), and five elements' mean surface energies within 21% of measurement; compounds' are untested."}, "notes": ["The surface stress is rough: in our test on one face of a metal, it went from 0.8 to 1.9 N/m with the mesh and the thickness.", "The cut breaks 16.6 Y–Mg (3.29 to 3.39 Å), 10.3 Y–Y (3.78 to 3.80 Å), 8.3 Y–Bi (3.30 to 3.31 Å) and 2.1 Mg–Bi (3.76 Å) bonds per nm², for the two new faces together.", "The slab's two sides differ, so its energy and stress are their means, and any pair of numbers is in the order of the terminations.", "The slab is bare and stoichiometric. A learned potential (PET-OMat) chose its cut and starting positions, from which r²SCAN relaxed it, with its middle held. A reconstruction may have been missed, and no other thickness was tried.", "The values leave out spin–orbit coupling."], "values": {"mean_surface_energy_J_per_m2": 1.05, "work_function_eV": [3.21, 3.03], "mean_tensile_surface_stress_averaged_over_directions_N_per_m": 0.3, "outer_atoms_move_out_from_slab_middle_A": [{"Bi": -0.32}, {"Y": -0.17}]}, "structure": {"cell": {"a": 5.404, "b": 7.518, "c": 16.225}, "sites": [["Y", "4g", 0, 0.2474, 0], ["Y", "8l", 0, 0.2513, 0.3323], ["Mg", "2b", 0, 0.5, 0.5], ["Mg", "4i", 0, 0, 0.1662], ["Mg", "4j", 0.5, 0, 0.3267], ["Bi", "2c", 0.5, 0.5, 0]], "relaxed_in": "r²SCAN", "starting_structure": "a calculated one from the Alexandria database", "slab": {"atoms": 24, "thickness_A": 13.6, "surface_cell": {"a": 5.4, "b": 9.34, "gamma": 73.2}}}, "ground_state": {"method": "r²SCAN", "program": "dft", "energy_above_hull_meV_per_atom": 36, "magnetic_order": "none"}, "notes_on_the_results": {"notes": ["Another cut of this face gives 1.02 J/m², as the mean of its two sides.", "Another cut of this face gives 1.04 J/m²."]}, "run_times": {"this_property": ["The learned potential PET-OMat, first guess at the structure, which DFT may not use (12 atoms): 12 s on 4 vCPUs (AMD EPYC).", "The learned potential PET-OMat, screening and relaxations of candidate slabs, 3 runs (at most 112 atoms): from 34 s (1 face) to 3.5 min (15 faces) on 16 vCPUs (AMD EPYC), summing to 4.9 min.", "r²SCAN relaxation in a fixed cell, 5 runs (cell with vacuum): from 29 s (24 atoms, 28 k-points, 4 steps) to 76 s (48 atoms, 21 k-points, 6 steps) on 16 vCPUs, summing to 4.4 min.", "r²SCAN single point, 9 runs: from 24 s (12 atoms, 600 k-points) to 1.8 min (48 atoms, 32 k-points, cell with vacuum) on 16 vCPUs, summing to 8.9 min.", "Together these used 4.8 vCPU-hours.", "These runs were for 5 cuts of its faces together."]}}